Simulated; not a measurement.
{"material": "amorphous Zr₀.₆Pr₀.₄O₁.₈ on monolayer WSe₂", "family": "amorphous insulators on monolayer channels", "design": {"channel": "WSe2", "host": "Zr", "guest": "Pr", "share": 0.4, "nitrogen": 0}, "what": "one periodic stack of amorphous Zr₀.₆Pr₀.₄O₁.₈ and monolayer WSe₂, with two interfaces", "formula": "Pr16W12Zr24H8O76Se24", "method": "A stack is periodic, with one perfect trigonal prismatic sheet of 12 formula units between the two faces of a film of the insulator. The film was melted and quenched alone by the learned potential PET-MAD, with every mass set to 25 u, and four hydrogens on each face, which extra anions balance (two H₂O in an oxide). Restraints kept it within 21 Å, the anions apart, and each hydrogen on an anion near its face. That potential, with D3's dispersion, laid the sheet on the film and set the stack's height. Then r²SCAN+rVV10 relaxed its atoms for up to about eight steps at Γ, and r²SCAN at one other k-point lined up the sheet and the film's middle by the potentials at their atoms. The insulator's edges are medians over 6 cells of the glass alone, which PET-MAD quenched and r²SCAN relaxed. They are from PBE0 with 1/ε∞ of exact exchange, in one snapshot of PET-MAD's zero-point and 300 K vibrations. The sheet is cut from the 2H crystal, as r²SCAN+rVV10 relaxes that. Its edges are the free sheet's in HSE06, each moved as spin–orbit coupling moves r²SCAN's. The code is our DFT code, but for the crystal, the spin–orbit shifts and the glass's ε∞, which are VASP's.", "check_against_measurements": {"summary": "This method failed its check, against 20 barriers for holes by photoemission on MoS₂ and WS₂ of one or more layers. A change of insulator was 1.31 eV off (root mean square), where 0.5 was allowed and predicting no change gives 1.28. The values were 1.0 eV off, and the worst, one each of TiO₂ and ZnO, 2.5 eV. Three changes of channel on silica were 0.95 eV off, against 0.57. Six conduction edges by internal photoemission were from 0.4 eV too low to 1.4 eV too high. These figures are from before hydrogen was tethered to the anions in the melt. The channel's gap, which the barrier for electrons subtracts, is unchecked, as are the density, the permittivity and the bonds.", "properties": {}}, "known_limit": "Where our DFT code holds a lanthanide's 4f shell in the core, it uses pslibrary's PAW files with an added f projector. That projector was set by agreement with VASP, so a repeat in VASP isn't wholly independent.", "caveats": ["The barriers rest on the dipoles of the film's faces, which the potential and the assumed amount of hydrogen set, and the standard errors leave that out. The potential feels no long-range field, and nothing keeps a film unpolarised. So a stack's barriers are for the film's middle, between faces whose own can differ by 2 eV. An insulator that is grown on a sheet may meet it quite differently, and its screening of the sheet's gap isn't included.", "A stack has a gap if r²SCAN gives it over 0.3 eV at its one k-point. The others are averaged in, and the mean is unsound if they are the majority.", "The learned potential treated Pr as La. DFT has Pr with its 4f shell in the core, so the edges leave out any 4f levels.", "By our own rule, a cell is partly crystallised if its cations' strongest Bragg peak is over half a perfect crystal's. Glassy ones have 0.15 to 0.4 of it, and some lie between.", "The hybrid's gaps of these glasses can miss those of real films by about 2 eV either way. Silica's is 9.9 eV against a measured 8.9 (Afanas'ev and Stesmans, 2000).", "The quick quench leaves defects in some films, such as molecules of water, or silicon with under four anions."], "this_stack": {"electron_barrier_ev": 2.249, "hole_barrier_ev": 1.605, "r2scan_gap_at_one_k_point_ev": 2.267}, "mean_of_all_stacks": {"electron_barrier_ev": 2.228, "hole_barrier_ev": 1.626, "percent_with_a_gap": 100.0}, "partly_crystallised": false, "strongest_bragg_peak_of_the_cations": 0.231, "closest_pair_across_without_hydrogen": {"atoms": "Se–O", "angstrom": 3.13}, "hydrogens_on_no_anion": 0, "oxygens_with_two_or_more_hydrogens": 2, "quench_ps": 14.4, "structure_from_learned_potential": {"lattice_angstrom": [[11.424, 0.0, 0.0], [-5.712, 9.894, 0.0], [0.0, 0.0, 24.987]], "sites_fractional": [["W", 0.1625, 0.6614, 0.0612], ["Se", 0.8291, 0.3277, 0.9953], ["Se", 0.8312, 0.3292, 0.1286], ["W", 0.3298, 0.994, 0.0616], ["Se", 0.996, 0.6612, 0.9942], ["Se", 0.9968, 0.6622, 0.1282], ["W", 0.1619, 0.1617, 0.0605], ["Se", 0.8296, 0.8284, 0.9945], ["Se", 0.8301, 0.8281, 0.1283], ["W", 0.3296, 0.4964, 0.0607], ["Se", 0.9951, 0.1613, 0.9946], ["Se", 0.9972, 0.1622, 0.1277], ["W", 0.4949, 0.8266, 0.0617], ["Se", 0.1624, 0.4957, 0.9941], ["Se", 0.1632, 0.4954, 0.1277], ["W", 0.495, 0.327, 0.0617], ["Se", 0.1636, 0.9946, 0.995], ["Se", 0.1618, 0.9945, 0.1265], ["W", 0.6628, 0.6637, 0.0617], ["Se", 0.3301, 0.3287, 0.9945], ["Se", 0.3274, 0.3281, 0.1268], ["W", 0.8304, 0.9943, 0.0617], ["Se", 0.497, 0.6627, 0.9944], ["Se", 0.495, 0.6608, 0.1282], ["W", 0.6645, 0.1618, 0.0625], ["Se", 0.3293, 0.8279, 0.9948], ["Se", 0.3285, 0.8275, 0.1283], ["W", 0.8312, 0.495, 0.0618], ["Se", 0.4989, 0.1608, 0.9962], ["Se", 0.4958, 0.1612, 0.1283], ["W", 0.995, 0.8272, 0.061], ["Se", 0.662, 0.4948, 0.9969], ["Se", 0.6631, 0.4953, 0.1274], ["W", 0.9966, 0.3288, 0.0612], ["Se", 0.6626, 0.9934, 0.9965], ["Se", 0.6629, 0.9937, 0.1284], ["Zr", 0.2874, 0.7765, 0.3917], ["Zr", 0.0139, 0.4828, 0.4633], ["O", 0.2074, 0.6771, 0.7754], ["O", 0.7241, 0.4285, 0.5658], ["O", 0.1236, 0.2545, 0.7243], ["Pr", 0.6162, 0.6276, 0.7076], ["O", 0.5972, 0.5212, 0.5132], ["O", 0.2797, 0.1282, 0.2438], ["Zr", 0.6246, 0.9359, 0.4578], ["Zr", 0.4886, 0.1579, 0.3973], ["Zr", 0.6737, 0.2563, 0.6153], ["O", 0.8252, 0.0942, 0.4651], ["Zr", 0.7428, 0.4789, 0.4777], ["Zr", 0.546, 0.434, 0.5859], ["O", 0.8158, 0.6214, 0.3234], ["O", 0.8751, 0.3202, 0.6009], ["O", 0.6611, 0.1255, 0.557], ["O", 0.3556, 0.1246, 0.4655], ["O", 0.4157, 0.85, 0.6704], ["Pr", 0.231, 0.4629, 0.7872], ["O", 0.019, 0.3609, 0.4041], ["O", 0.2469, 0.2878, 0.8352], ["Zr", 0.591, 0.2919, 0.7295], ["Zr", 0.4528, 0.0659, 0.5225], ["O", 0.7244, 0.4861, 0.8755], ["O", 0.741, 0.8411, 0.8437], ["O", 0.9567, 0.9296, 0.3571], ["O", 0.6403, 0.8021, 0.5019], ["O", 0.8595, 0.7821, 0.7431], ["O", 0.597, 0.1331, 0.6807], ["Pr", 0.7549, 0.8298, 0.576], ["O", 0.8212, 0.341, 0.4836], ["O", 0.0985, 0.7843, 0.28], ["O", 0.5238, 0.7537, 0.746], ["Pr", 0.1279, 0.0975, 0.5661], ["O", 0.1979, 0.6099, 0.5957], ["Zr", 0.2946, 0.7439, 0.5374], ["O", 0.8421, 0.1445, 0.3478], ["O", 0.4314, 0.8567, 0.8632], ["O", 0.8116, 0.6828, 0.4451], ["O", 0.4435, 0.5955, 0.8399], ["O", 0.6399, 0.2546, 0.3426], ["Pr", 0.9663, 0.0083, 0.6975], ["O", 0.7051, 0.8643, 0.6641], ["O", 0.4786, 0.8955, 0.5256], ["O", 0.4575, 0.789, 0.4178], ["O", 0.1927, 0.1146, 0.6553], ["Pr", 0.8498, 0.1711, 0.8018], ["O", 0.1202, 0.2052, 0.3719], ["Pr", 0.0505, 0.8237, 0.4769], ["O", 0.7331, 0.8874, 0.4016], ["O", 0.7036, 0.2637, 0.7864], ["O", 0.2564, 0.9089, 0.5388], ["Pr", 0.4884, 0.4178, 0.8336], ["O", 0.3514, 0.6065, 0.5148], ["Zr", 0.7882, 0.7477, 0.3742], ["O", 0.9665, 0.8426, 0.5672], ["O", 0.9401, 0.4367, 0.3014], ["O", 0.0784, 0.0623, 0.4619], ["O", 0.3965, 0.4692, 0.6139], ["Zr", 0.2159, 0.0993, 0.8219], ["Pr", 0.9009, 0.5379, 0.7594], ["O", 0.5951, 0.3696, 0.4265], ["O", 0.3593, 0.216, 0.3672], ["O", 0.9519, 0.6019, 0.5114], ["Zr", 0.9081, 0.8386, 0.8206], ["O", 0.2891, 0.9684, 0.8064], ["O", 0.4015, 0.4421, 0.74], ["Zr", 0.2873, 0.3174, 0.6773], ["O", 0.0481, 0.6478, 0.6824], ["Zr", 0.1841, 0.4097, 0.3544], ["O", 0.3079, 0.428, 0.4121], ["Pr", 0.1913, 0.7869, 0.8536], ["O", 0.6211, 0.991, 0.783], ["O", 0.6634, 0.4845, 0.7636], ["O", 0.0589, 0.3733, 0.5173], ["O", 0.9452, 0.6802, 0.8331], ["O", 0.4311, 0.2194, 0.7806], ["O", 0.0234, 0.0283, 0.7864], ["O", 0.4716, 0.3722, 0.242], ["O", 0.2747, 0.3105, 0.5159], ["O", 0.8958, 0.5026, 0.4034], ["O", 0.381, 0.1785, 0.8839], ["O", 0.1371, 0.2976, 0.6174], ["Pr", 0.9939, 0.3393, 0.6776], ["O", 0.5621, 0.0814, 0.4525], ["Zr", 0.2538, 0.2269, 0.4371], ["Zr", 0.6048, 0.9475, 0.7024], ["O", 0.9898, 0.3909, 0.7734], ["Zr", 0.8379, 0.315, 0.3586], ["O", 0.8347, 0.1103, 0.711], ["O", 0.7801, 0.4066, 0.679], ["O", 0.191, 0.6063, 0.3515], ["O", 0.698, 0.6144, 0.6205], ["O", 0.2807, 0.4205, 0.289], ["O", 0.7333, 0.1414, 0.8829], ["O", 0.4865, 0.2185, 0.5721], ["O", 0.3641, 0.9687, 0.3634], ["Zr", 0.2414, 0.6924, 0.6946], ["Pr", 0.9141, 0.6096, 0.6061], ["Pr", 0.1723, 0.983, 0.323], ["O", 0.9104, 0.0737, 0.5727], ["O", 0.1903, 0.6922, 0.4655], ["Zr", 0.5473, 0.7952, 0.8251], ["Zr", 0.9228, 0.0718, 0.3974], ["O", 0.2268, 0.515, 0.6949], ["O", 0.0882, 0.9383, 0.8679], ["Pr", 0.5193, 0.0904, 0.8408], ["Zr", 0.2389, 0.4451, 0.5619], ["Pr", 0.5737, 0.4298, 0.3256], ["O", 0.5905, 0.6162, 0.3634], ["Zr", 0.8633, 0.2071, 0.5351], ["O", 0.5098, 0.3435, 0.6637], ["O", 0.1014, 0.7858, 0.3873], ["Pr", 0.5037, 0.6036, 0.4514], ["Zr", 0.0001, 0.6307, 0.3271], ["H", 0.3302, 0.4071, 0.2604], ["H", 0.2544, 0.0906, 0.2083], ["H", 0.5155, 0.4017, 0.2077], ["H", 0.3576, 0.2261, 0.2402], ["H", 0.8125, 0.5631, 0.8619], ["H", 0.3491, 0.1782, 0.9198], ["H", 0.7374, 0.482, 0.9135], ["H", 0.7357, 0.0953, 0.9148]]}, "structure_after_r2scan": {"lattice_angstrom": [[11.424, 0.0, 0.0], [-5.712, 9.894, 0.0], [0.0, 0.0, 24.987]], "sites_fractional": [["W", 0.1314, 0.62, 0.0626], ["Se", 0.7995, 0.288, 0.996], ["Se", 0.7995, 0.287, 0.1301], ["W", 0.2983, 0.9525, 0.0626], ["Se", 0.9651, 0.6199, 0.9954], ["Se", 0.9658, 0.6205, 0.1299], ["W", 0.1309, 0.1193, 0.0624], ["Se", 0.7988, 0.7867, 0.995], ["Se", 0.7987, 0.7868, 0.1294], ["W", 0.299, 0.4543, 0.0623], ["Se", 0.965, 0.1201, 0.9952], ["Se", 0.965, 0.1197, 0.1295], ["W", 0.4646, 0.786, 0.0621], ["Se", 0.1316, 0.4534, 0.9955], ["Se", 0.1322, 0.4537, 0.1294], ["W", 0.4632, 0.2844, 0.0628], ["Se", 0.132, 0.953, 0.9956], ["Se", 0.1306, 0.9523, 0.1291], ["W", 0.6316, 0.6218, 0.0623], ["Se", 0.2973, 0.2862, 0.9959], ["Se", 0.2968, 0.2864, 0.1291], ["W", 0.7992, 0.9531, 0.0623], ["Se", 0.4652, 0.6204, 0.9949], ["Se", 0.465, 0.6204, 0.1294], ["W", 0.6334, 0.1207, 0.0628], ["Se", 0.2974, 0.7862, 0.9953], ["Se", 0.2984, 0.786, 0.1294], ["W", 0.8002, 0.4536, 0.063], ["Se", 0.4661, 0.1185, 0.9961], ["Se", 0.4657, 0.1192, 0.1295], ["W", 0.9646, 0.7858, 0.0623], ["Se", 0.6302, 0.4518, 0.9972], ["Se", 0.6322, 0.4542, 0.1285], ["W", 0.9652, 0.2867, 0.0626], ["Se", 0.6322, 0.9532, 0.9958], ["Se", 0.632, 0.9526, 0.1291], ["Zr", 0.2943, 0.7801, 0.3936], ["Zr", 0.0148, 0.4837, 0.4625], ["O", 0.2254, 0.7013, 0.774], ["O", 0.7353, 0.4367, 0.5655], ["O", 0.1362, 0.2842, 0.7244], ["Pr", 0.6374, 0.6584, 0.7066], ["O", 0.59, 0.51, 0.5115], ["O", 0.2852, 0.1111, 0.2459], ["Zr", 0.6364, 0.9463, 0.4627], ["Zr", 0.499, 0.1584, 0.3942], ["Zr", 0.6935, 0.264, 0.6124], ["O", 0.8416, 0.0985, 0.4684], ["Zr", 0.746, 0.4802, 0.478], ["Zr", 0.5636, 0.4468, 0.5887], ["O", 0.8138, 0.6215, 0.3239], ["O", 0.8965, 0.3382, 0.5987], ["O", 0.6857, 0.1263, 0.5582], ["O", 0.3759, 0.1356, 0.4629], ["O", 0.4279, 0.8696, 0.6689], ["Pr", 0.2441, 0.4909, 0.7852], ["O", 0.0218, 0.361, 0.4019], ["O", 0.2604, 0.317, 0.8344], ["Zr", 0.5977, 0.3092, 0.7243], ["Zr", 0.4671, 0.0785, 0.5208], ["O", 0.7297, 0.5334, 0.8751], ["O", 0.7541, 0.8771, 0.8424], ["O", 0.9533, 0.9325, 0.3537], ["O", 0.6436, 0.8101, 0.5087], ["O", 0.8694, 0.8158, 0.7415], ["O", 0.6013, 0.1496, 0.679], ["Pr", 0.779, 0.8433, 0.5777], ["O", 0.8286, 0.3451, 0.4839], ["O", 0.0978, 0.7881, 0.2786], ["O", 0.5458, 0.7822, 0.7442], ["Pr", 0.1581, 0.0755, 0.5689], ["O", 0.1867, 0.6768, 0.6035], ["Zr", 0.296, 0.7555, 0.5392], ["O", 0.8415, 0.1446, 0.3486], ["O", 0.4409, 0.8854, 0.8625], ["O", 0.8122, 0.6844, 0.4459], ["O", 0.4557, 0.6241, 0.8376], ["O", 0.6469, 0.2602, 0.3389], ["Pr", 0.9777, 0.0442, 0.6949], ["O", 0.7237, 0.8901, 0.661], ["O", 0.4808, 0.9069, 0.5264], ["O", 0.465, 0.7978, 0.4223], ["O", 0.2022, 0.14, 0.6559], ["Pr", 0.8563, 0.1866, 0.8008], ["O", 0.128, 0.2081, 0.3734], ["Pr", 0.0522, 0.8193, 0.4749], ["O", 0.7383, 0.8896, 0.4066], ["O", 0.7152, 0.292, 0.785], ["O", 0.2641, 0.9331, 0.5353], ["Pr", 0.5018, 0.4455, 0.8275], ["O", 0.344, 0.6105, 0.5208], ["Zr", 0.789, 0.7508, 0.3749], ["O", 0.9832, 0.841, 0.5695], ["O", 0.9461, 0.4446, 0.2989], ["O", 0.0912, 0.0503, 0.4587], ["O", 0.4074, 0.4802, 0.6077], ["Zr", 0.228, 0.1315, 0.8175], ["Pr", 0.8978, 0.5405, 0.7654], ["O", 0.6073, 0.3731, 0.4228], ["O", 0.3671, 0.2173, 0.3658], ["O", 0.9543, 0.6013, 0.5099], ["Zr", 0.9199, 0.8708, 0.8182], ["O", 0.2988, 0.9984, 0.7987], ["O", 0.4162, 0.4731, 0.7384], ["Zr", 0.2997, 0.3485, 0.676], ["O", 0.0371, 0.6246, 0.6895], ["Zr", 0.1979, 0.4163, 0.3599], ["O", 0.3139, 0.4284, 0.4209], ["Pr", 0.2035, 0.8155, 0.846], ["O", 0.6267, 0.0156, 0.78], ["O", 0.674, 0.5058, 0.7589], ["O", 0.0707, 0.3759, 0.5127], ["O", 0.9541, 0.708, 0.8316], ["O", 0.4403, 0.2444, 0.7764], ["O", 0.0298, 0.0626, 0.7861], ["O", 0.47, 0.3515, 0.246], ["O", 0.2754, 0.2839, 0.5179], ["O", 0.9023, 0.5054, 0.4014], ["O", 0.4075, 0.2168, 0.88], ["O", 0.1459, 0.3342, 0.6185], ["Pr", 0.0084, 0.3751, 0.6799], ["O", 0.5801, 0.0935, 0.4515], ["Zr", 0.2616, 0.2218, 0.4368], ["Zr", 0.6159, 0.968, 0.6998], ["O", 0.0018, 0.4087, 0.779], ["Zr", 0.8447, 0.3212, 0.3557], ["O", 0.8429, 0.1407, 0.7085], ["O", 0.7817, 0.4139, 0.6755], ["O", 0.2025, 0.6082, 0.3549], ["O", 0.712, 0.6287, 0.6206], ["O", 0.2987, 0.4262, 0.2953], ["O", 0.7318, 0.1559, 0.8822], ["O", 0.5049, 0.2254, 0.5733], ["O", 0.3683, 0.9695, 0.363], ["Zr", 0.2482, 0.7135, 0.691], ["Pr", 0.9317, 0.6156, 0.6066], ["Pr", 0.1731, 0.9849, 0.3261], ["O", 0.943, 0.0812, 0.576], ["O", 0.1934, 0.7027, 0.4665], ["Zr", 0.557, 0.8228, 0.8234], ["Zr", 0.927, 0.076, 0.397], ["O", 0.2465, 0.5436, 0.6917], ["O", 0.1043, 0.9704, 0.8643], ["Pr", 0.5269, 0.1158, 0.835], ["Zr", 0.2482, 0.425, 0.5536], ["Pr", 0.5735, 0.4321, 0.3295], ["O", 0.5904, 0.6221, 0.3671], ["Zr", 0.8891, 0.2096, 0.5393], ["O", 0.5023, 0.3563, 0.6642], ["O", 0.1049, 0.7889, 0.3855], ["Pr", 0.5135, 0.6191, 0.4548], ["Zr", 0.0002, 0.6356, 0.3258], ["H", 0.3318, 0.397, 0.2653], ["H", 0.2897, 0.063, 0.215], ["H", 0.5146, 0.3818, 0.212], ["H", 0.3671, 0.2103, 0.2436], ["H", 0.8228, 0.6068, 0.8624], ["H", 0.3744, 0.2196, 0.9152], ["H", 0.7412, 0.503, 0.9099], ["H", 0.7204, 0.0844, 0.9059]]}, "definitions": "The barrier for holes is the channel's valence edge less the insulator's, and that for electrons is the insulator's conduction edge less the channel's. By our own rule, the glass's valence edge passes over one filled level for every 20 anions, which in oxides usually puts it 0.2 to 0.7 eV under the highest, and with nitrogen can put it further. Its conduction edge passes over up to as many empty levels that are spread over fewer than ten atoms.", "run_times": ["r²SCAN and HSE06 on the channel in our DFT code, 2 runs (3 to 12 atoms): 24 to 45 s each on 16 vCPUs (AMD EPYC, Intel Xeon).", "melt, quench and vibrations of the glass with PET-MAD, 6 runs (98 atoms): 1,494 to 2,670 s each on 4 vCPUs (AMD EPYC).", "r²SCAN relaxation of the glass in our DFT code, 6 runs (98 atoms): 124 to 771 s each on 16 vCPUs (AMD EPYC, Intel Xeon).", "levels of the glass in our DFT code, once with HSE06 and twice with dielectric-dependent PBE0, 6 runs (98 atoms): 216 to 422 s each on 16 vCPUs (AMD EPYC, Intel Xeon).", "melt and quench of the film with PET-MAD, 16 runs (124 atoms): 1,286 to 2,872 s each on 4 vCPUs (AMD EPYC, Intel Xeon).", "relaxation of the sheet on the film with PET-MAD and D3, 16 runs (160 atoms): 384 to 839 s each on 4 vCPUs (AMD EPYC).", "r²SCAN+rVV10 relaxation of the stack in our DFT code, 16 runs (160 atoms): 88 to 340 s each on 16 vCPUs (AMD EPYC, Intel Xeon)."]}